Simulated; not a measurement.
{"formula": "Mg5PaN5", "space_group": "C2/m", "property": "band gap", "method": {"name": "HSE06, without phonons or spin–orbit coupling, but for the values that name the coupling", "program": "dft", "known_error": "In our three tests on gaps that end in an empty f level, HSE06 without spin–orbit coupling lay 0 to 1.1 eV above the measured optical gap."}, "notes": ["The change that spin–orbit coupling makes to the gap is from HSE06 made self-consistent with it.", "The remaining notes are on the crystal's structure and ground state.", "Few compounds of Pa have been made, so a missing competing phase is likelier than usual."], "caution": "Some of these results are doubtful; see the notes after them.", "structure": {"cell": {"a": 10.515, "b": 4.441, "c": 6.442, "beta": 109.41}, "sites": [["Mg", "2a", 0, 0, 0], ["Mg", "4i", 0.2999, 0, 0.1617], ["Mg", "4i", 0.315, 0, 0.6421], ["Pa", "2c", 0, 0, 0.5], ["N", "2d", 0, 0.5, 0.5], ["N", "4i", 0.1561, 0, 0.3185], ["N", "4i", 0.1679, 0, 0.8336]], "relaxed_in": "r²SCAN", "starting_structure": "a calculated one from the Alexandria database"}, "values": {"band_gap_eV": 0.74, "gap_type": "direct", "valence_top_at": "Γ", "conduction_bottom_at": "Γ", "least_direct_gap_eV": 0.74, "band_gap_with_spin_orbit_eV": 0.5, "least_direct_gap_with_spin_orbit_eV": 0.5}, "ground_state": {"method": "r²SCAN", "program": "dft", "energy_above_hull_meV_per_atom": 69, "band_gap_eV": 0.14, "band_gap_with_spin_orbit_eV": 0.0, "magnetic_order": "none"}, "notes_on_the_results": {"notes": ["In so narrow a gap the coupling may have inverted the bands, which this calculation doesn't check.", "The remaining notes are on the crystal's structure and ground state.", "Spin–orbit coupling takes the ground state's density of states at the Fermi level from 0.00 to 0.02 per eV per atom."]}, "run_times": {"this_property": ["HSE06 single point with band energies, 5 runs (11 atoms): from 66 s (108 k-points, bands at 1 k-point) to 2.2 min (108 k-points, bands at 5 k-points) on 16 vCPUs (Intel Xeon), summing to 8.4 min.", "HSE06 single point, 2 runs (11 atoms): 52 s (120 k-points) and 77 s (108 k-points) on 16 vCPUs (Intel Xeon).", "HSE06+SOC single point with band energies, 2 runs (11 atoms, 108 k-points): 4.9 min (bands at 5 k-points) and 9.1 min (bands at 1 k-point) on 16 vCPUs.", "Together these used 6.5 vCPU-hours."]}}